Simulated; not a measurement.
{"formula": "MgCdTe2", "space_group": "Pmn2_1", "property": "spontaneous polarisation and its reversal", "method": {"name": "r²SCAN+rVV10, by the Berry phase along a path from a relaxed non-polar structure, at 0 K", "program": "The DFT code, with our own scripts for that structure, the path, the branch and the barrier", "known_error": "In our tests on 22 ferroelectric phases, the polarisation at 0 K was typically 28% from the one measured at finite temperature and usually too high, by half or more in all five with barriers under 5 meV per atom. At worst it was 6.6 times the measured one in SrBi₂Ta₂O₉ and 3.5 times in Sn₂P₂S₆, or 1.9 and 2.3 times other published values, which we took up only after seeing those misses. No measurement tests the barrier or the field."}, "notes": ["The polarisation is the change from the reference, a non-polar structure halfway to the reversed crystal, on the one branch that the Berry phase follows over 7 points of a path from there to the crystal, which are interpolated and not relaxed. It is the charge that this route carries, and one that moves other atoms, or turns whole molecules, can give another size or the opposite sign.", "The reference was relaxed with its symmetry held, and is given with its own axes, origin and order of sites.", "The shifts of the crystal's sites run from the reference to the crystal, and are measured from the mean of the Te atoms.", "The reference is the top of the path. Another route could be easier.", "The ideal field comes from the path's steepest slope of the energy against the polarisation, with the whole crystal turning over at once. Real crystals switch at far lower fields, by moving the walls between domains, if they don't break down first.", "Of three far references that were found, DFT was given only the two that a learned potential, PET-OMat, chose after relaxing each itself. No value here is the potential's.", "Spin–orbit coupling, which the path leaves out, may narrow the gap along it, and if it closes the gap the polarisation doesn't hold.", "Beside a near reference, a far one is taken for the top of the polar well only where a firm path with a low barrier leads to it.", "The remaining notes are on the crystal's structure and ground state.", "The gap in r²SCAN+rVV10 is typically 20 to 30% too narrow, by our tests.", "With spin–orbit coupling a gap in r²SCAN+rVV10 is usually too narrow, so it needn't be nearer the real one than the gap without."], "caution": "Some of these results are doubtful; see the notes after them.", "values": {"spontaneous_polarisation_μC_per_cm2": 44.0, "switching_barrier_upper_bound_meV_per_atom": 118, "polar_well_depth_upper_bound_meV_per_atom": 118, "ideal_switching_field_upper_bound_MV_per_cm": 29.4, "its_components_along_the_axes_μC_per_cm2": {"c": 44.0}, "quanta_between_branches_μC_per_cm2": {"c": 44.2}, "shifts_along_the_polarisation_Å": {"Mg": 0.94, "Cd": 0.94, "Te1": -0.02, "Te2": 0.02}, "reference_band_gap_eV": 0.24, "reference_energy_above_the_crystal_meV_per_atom": 118, "reference_structure": {"space_group": "Pmmn", "origin_choice": 2, "cell": {"a": 4.869, "b": 6.359, "c": 8.394}, "sites": [["Mg", "2a", 0.25, 0.25, 0.0818], ["Cd", "2b", 0.25, 0.75, 0.4151], ["Te", "2a", 0.25, 0.25, 0.4142], ["Te", "2b", 0.25, 0.75, 0.0785]]}}, "structure": {"cell": {"a": 4.587, "b": 7.908, "c": 7.498}, "sites": [["Mg", "2a", 0, 0.0815, 0], ["Cd", "2a", 0, 0.4142, 0.4996], ["Te", "2a", 0, 0.0777, 0.372], ["Te", "2a", 0, 0.4134, 0.8768]], "relaxed_in": "r²SCAN+rVV10", "starting_structure": "a calculated one from the Alexandria database"}, "ground_state": {"method": "r²SCAN+rVV10", "program": "dft", "energy_above_hull_meV_per_atom": 3, "magnetic_order": "none"}, "notes_on_the_results": {"notes": ["The path has a gap at every point that was calculated.", "The search went on to far references, which take a large shear, or a shift of over 1.2 Å for some atom or 0.56 Å as a root mean square. Their paths' values are printed only for comparison, since a real crystal may well not switch by so long a route.", "A far one, in space group Pnnm, lies 93.2 meV per atom above the crystal. Its unrelaxed path's barrier is 218 meV per atom, and it carries 44.4 μC/cm².", "A far one, in space group P4/mmm, lies 86.5 meV per atom above the crystal. It gives no polarisation, since it has no gap, or one under 0.15 eV, in r²SCAN+rVV10 (whose gaps are usually too narrow)."]}, "run_times": {"this_property": ["r²SCAN+rVV10 relaxation, 3 runs (8 atoms, 45 k-points): from 17 s (8 steps) to 30 s (14 steps) on 4 vCPUs (AMD EPYC), summing to 68 s.", "r²SCAN+rVV10 relaxation, 3 runs (8 atoms, 5 steps): from 8 s (90 k-points) to 14 s (72 k-points) on 16 vCPUs (AMD EPYC), summing to 32 s.", "r²SCAN+rVV10 single point, 3 runs (8 atoms): from 12 s (392 k-points) to 13 s (160 k-points) on 4 vCPUs (AMD EPYC), summing to 37 s.", "r²SCAN+rVV10 single point with band energies, 2 runs (8 atoms): 8 s (108 k-points, bands at 137 k-points) and 9 s (90 k-points, bands at 120 k-points) on 16 vCPUs (AMD EPYC).", "r²SCAN+rVV10 single point with band energies, 3 runs (8 atoms): from 10 s (90 k-points, bands at 16 k-points) to 13 s (108 k-points, bands at 17 k-points) on 4 vCPUs (AMD EPYC), summing to 36 s.", "r²SCAN+rVV10 single point with Berry-phase polarisation, 17 runs (8 atoms): from 44 s (200 k-points) to 97 s (240 k-points) on 4 vCPUs (AMD EPYC), summing to 20 min.", "The learned potential PET-OMat, screening of polarisation-switching paths (8 atoms, 3 paths): 17 s on 4 vCPUs (AMD EPYC).", "Together these used 1.7 vCPU-hours."]}}